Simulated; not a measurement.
{"material": "amorphous Hf₆₄Si₂₀Zr₁₆ oxynitride with 12% N", "nominal_atomic_percent": {"Hf": 22.17, "N": 7.84, "O": 57.52, "Si": 6.93, "Zr": 5.54}, "how_its_cells_were_made": "The learned potential PET-MAD-S 1.6 cooled 6 melts of about 102 atoms (starting temperature 4300 to 4500 K) at 94 to 99 K/ps, with its pressure corrected to DFT's, to 45% of their starting temperature, and then to 300 K in a few ps. VASP, in r²SCAN+rVV10 without spin, then relaxed each glass's atoms and volume at 0 K. Springs kept the hot anions from pairing. So fast a quench leaves more disorder than a real glass has, and the composition may really crystallise or unmix.", "cell": "Number 4 of 6. One cell's values scatter about the glass's.", "atoms_in_the_cell": {"Hf": 23, "N": 8, "O": 58, "Si": 7, "Zr": 5}, "structure": {"method": "A learned potential's quench, last relaxed in r²SCAN+rVV10 by our DFT code.", "cubic_cell_side_angstrom": 10.696, "positions_angstrom": {"Hf": [[0.3, 4.73, 6.55], [6.87, 0.55, 1.78], [2.41, 5.62, 9.32], [6.69, 8.99, 3.94], [9.4, 8.23, 1.99], [1.98, 10.01, 9.28], [0.7, 1.26, 1.23], [3.8, 3.25, 0.39], [10.3, 10.35, 7.07], [3.73, 9.87, 5.61], [9.69, 7.79, 5.12], [10.01, 3.62, 9.5], [5.35, 0.32, 9.52], [1.89, 8.44, 3.2], [6.5, 5.59, 9.53], [3.64, 10.57, 1.72], [6.6, 3.86, 1.89], [9.52, 0.57, 3.79], [1.67, 7.64, 6.91], [4.83, 6.57, 1.42], [0.72, 5.16, 1.6], [4.41, 7.98, 9.19], [2.46, 2.24, 7.73]], "N": [[5.14, 0.69, 5.14], [6.33, 1.89, 8.67], [0.84, 6.09, 8.01], [6.91, 6.32, 5.64], [8.48, 7.15, 3.5], [6.88, 2.61, 5.87], [0.45, 0.29, 10.2], [4.28, 2.81, 6.81]], "O": [[3.4, 0.94, 8.95], [9.7, 4.44, 2.36], [3.08, 3.6, 9.23], [3.34, 7.74, 2.14], [5.54, 7.87, 0.12], [9.21, 4.49, 7.52], [0.51, 9.07, 5.81], [0.36, 3.12, 0.46], [3.35, 6.43, 7.47], [6.05, 2.15, 3.07], [7.74, 9.32, 2.21], [10.52, 5.56, 10.35], [1.74, 4.6, 3.24], [9.42, 0.41, 1.59], [8.84, 1.91, 9.51], [3.03, 10.05, 3.74], [3.52, 2.76, 4.1], [8.06, 9.06, 5.54], [1.63, 10.0, 1.78], [10.29, 9.24, 3.52], [7.17, 4.67, 3.68], [6.38, 4.38, 7.69], [3.75, 9.75, 10.48], [2.7, 1.74, 1.31], [0.5, 7.11, 2.18], [2.72, 0.98, 5.95], [7.92, 6.96, 9.07], [9.71, 4.09, 4.98], [8.03, 4.17, 9.8], [7.45, 0.31, 4.0], [9.27, 7.42, 7.05], [4.45, 5.9, 9.95], [0.54, 6.49, 5.4], [0.18, 2.09, 3.26], [2.47, 4.96, 0.59], [0.71, 3.3, 8.09], [9.59, 8.48, 10.69], [8.7, 9.79, 8.26], [5.41, 8.62, 5.61], [5.78, 3.61, 10.45], [3.89, 5.28, 4.75], [4.65, 4.43, 1.88], [9.8, 0.88, 5.67], [7.51, 2.34, 0.85], [2.44, 7.65, 9.71], [5.78, 9.43, 8.38], [8.49, 2.36, 3.5], [5.73, 6.95, 7.91], [1.15, 0.58, 7.77], [1.92, 3.81, 5.81], [5.4, 10.01, 2.6], [5.04, 1.2, 0.74], [0.53, 8.76, 8.36], [2.9, 7.91, 5.15], [6.75, 5.71, 0.98], [3.1, 9.16, 7.55], [5.84, 7.07, 3.27], [7.09, 10.59, 10.59]], "Si": [[7.29, 2.67, 9.9], [5.88, 2.82, 7.31], [6.48, 1.58, 4.57], [7.13, 6.25, 3.94], [2.76, 4.17, 4.42], [9.76, 3.34, 3.52], [3.98, 1.9, 5.41]], "Zr": [[9.97, 7.18, 9.06], [7.29, 8.23, 7.37], [4.7, 6.63, 5.94], [7.81, 4.43, 6.06], [9.15, 10.52, 10.16]]}}, "density": {"method": "The volume that VASP's r²SCAN+rVV10 gave after the learned potential's quench.", "known_error": "It was 4% from the measured density (root mean square) in 45 oxide glasses and dense films.", "g_per_cm3": 7.87}, "thermal_conductivity": {"method": "Calculated by the harmonic theory of Allen and Feldman, in r²SCAN+rVV10 without spin, by our plane-wave PAW DFT code. That relaxed the cell's atoms again at its volume, to 0.003 eV/Å, and found its force constants by perturbation theory, at 500 eV and Γ. They were interpolated to 4×4×4 wavevectors, with the long-ranged forces of the Born charges. A mode's diffusivity sums its couplings to the others by the heat flux, and we gave that sum's delta function a Gaussian's standard deviation of 1.2 meV, which is four spacings of the lower half of the modes. The modes have Bose–Einstein statistics, and the structure is frozen at every temperature. Anharmonicity, the long free paths of sound waves, any electrons' heat and a film's interfaces are left out.", "known_error": "It usually reads low, and it failed its check on films. For about 55 bulk oxide glasses at room temperature, it gave a median 0.8 of the measured value, and 0.65 to 1.1 for eight in ten. About a quarter of those were measured as diffusivities, which we multiplied by our own heat capacities. For 19 oxide and nitride films the median was 0.8 too, but that range was 0.5 to 1.6, and it predicted the changes between one laboratory's films no better than assuming none. In–Zn and In–Ga–Zn oxides read 0.45 to 0.75, and no oxide of Hf or Zr could be checked. Other temperatures are nearly unchecked, and the cold values can be much lower still, as Si₃N₄'s was at 100 K.", "at_300_k_w_per_m_k": 0.788, "along_x_y_and_z_at_300_k_w_per_m_k": [0.83, 0.754, 0.78], "by_temperature_w_per_m_k": {"100 K": 0.367, "150 K": 0.519, "200 K": 0.637, "250 K": 0.724, "300 K": 0.788, "400 K": 0.87, "500 K": 0.916, "600 K": 0.944}}, "dielectric_response": {"method": "Perturbation theory in r²SCAN+rVV10 by our DFT code, on a shifted 2×2×2 mesh, with the ions' part from the harmonic modes at Γ. One soft mode can dominate that part in a cell.", "known_error": "These weren't themselves checked against measurements. In 356 oxide cells both constants were a median 2% above those of a method in VASP, whose static constant erred by about 25% against measured oxides. That one was 1.6 to 1.8 times too high for five of nine films with much La or Zr, and only 0.4 to 0.6 of the four highest measured constants, those of Nb₂O₅, SrTa₂O₆, LaLuO₃ and a bismuth borate.", "electronic_dielectric_constant": 4.44, "static_dielectric_constant": 18.6, "mean_born_charges_e": {"Hf": 4.96, "N": -2.81, "O": -2.44, "Si": 3.52, "Zr": 5.08}}, "run_times": ["r²SCAN+rVV10 relaxation, perturbation theory with a field and Allen–Feldman sums in our DFT code (101 atoms): 538 s on 16 vCPUs (AMD EPYC)."]}